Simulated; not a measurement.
{"formula": "BaMgCo2F8", "space_group": "P-1", "property": "relaxed structure and formation energy", "method": {"name": "r²SCAN+U (U = 2.3 eV on Co)", "program": "dft", "known_error": "On oxides and halides with a U in our tests, it missed measured formation enthalpies by 0.03 eV per atom and volumes by 1% on average. Its competing phases and elements may have used any of our builds. Put on one zero, their energies agreed within 0.13 meV per atom in nine of ten, but about one magnetic run in fifty ended in another state."}, "notes": ["A learned potential took the relaxation's first steps, and DFT finished it. No distortion of lower symmetry was looked for, except any that an order of spins or orbitals brings, so the crystal may be unstable against one.", "The hull is built from a list of measured and predicted phases of these elements, in the same method. Most of those were relaxed by a learned potential and then loosely by DFT, which in a few left the potential's cell as it was.", "The energies of the metals with a U, and of O₂, F₂ and Cl₂, each have a shift that is fitted to measured formation enthalpies.", "In our tests on fluorides of Cr and Co, the method favoured the metal's higher valence by about 0.2 eV per metal atom, which bears on the energy above the hull.", "A label such as F1 counts that element's sites, in the structure's order.", "The formation energy is relative to bcc Ba, hcp Mg, Co's fitted energy and F₂'s fitted energy.", "Our list of phases has no other structure of this formula, so none was compared.", "Its gap is called direct or indirect in the zone of the magnetic cell, which is twice as large as the crystal's primitive cell and folds its bands.", "In our tests on five chlorides and bromides, the gap in r²SCAN with a U was up to 1.5 eV too narrow. We have tested no fluoride, whose gap may be several eV too narrow.", "r²SCAN+U can choose the wrong magnetic order, or give one to a crystal that really has none."], "caution": "Some of these results are doubtful; see the notes after them.", "structure": {"cell": {"a": 4.489, "b": 4.93, "c": 7.709, "alpha": 94.31, "beta": 92.99, "gamma": 92.76}, "sites": [["Ba", "1a", 0, 0, 0], ["Mg", "1b", 0, 0, 0.5], ["Co", "2i", 0.4831, 0.5291, 0.6932], ["F", "2i", 0.1448, 0.2294, 0.3194], ["F", "2i", 0.1842, 0.2306, 0.7111], ["F", "2i", 0.3318, 0.7314, 0.4873], ["F", "2i", 0.4512, 0.727, 0.9184]], "relaxed_in": "r²SCAN+U (U = 2.3 eV on Co)", "before_relaxation": {"source": "a calculated one from the Alexandria database", "space_group": "P-1", "cell": {"a": 4.593, "b": 5.016, "c": 7.805, "alpha": 95.18, "beta": 91.8, "gamma": 93.58}, "sites": [["Ba", "1a", 0, 0, 0], ["Mg", "1b", 0, 0, 0.5], ["Co", "2i", 0.4824, 0.5301, 0.6915], ["F", "2i", 0.1577, 0.2177, 0.3189], ["F", "2i", 0.1839, 0.2334, 0.7105], ["F", "2i", 0.325, 0.7249, 0.4885], ["F", "2i", 0.4406, 0.7231, 0.9175]]}}, "values": {"formation_energy_eV_per_atom": -3.098, "energy_above_hull_meV_per_atom": 106, "band_gap_eV": 3.86, "gap_is_direct": true, "least_direct_gap_eV": 3.86, "density_g_per_cm3": 4.22, "volume_Å3_per_atom": 14.14, "magnetic_order": "antiferromagnetic", "kind_of_order_is_decided_in_this_method": true, "net_moment_μB_per_formula_unit": 0.0, "dimensions_of_bonding": 3, "is_polar": false, "nearest_neighbours_Å": {"Co–F": 1.94, "Mg–F": 1.98, "Ba–F": 2.57}, "neighbours": {"Ba": "8 F at 2.57 to 2.77 Å", "Mg": "6 F (2 at 1.98, 2 at 2.03 and 2 at 2.04 Å) [MgF₆ octahedron, angles 82 to 98°]", "Co": "5 F at 1.94 to 2.06 Å [distorted CoF₅ square pyramid]", "F1 and F2": "1 Mg at 1.98 to 2.03 Å, 1 Co at 1.96 to 2.02 Å and 1 Ba at 2.67 to 2.72 Å", "F3": "2 Co at 2.04 and 2.06 Å and 1 Mg at 2.04 Å", "F4": "1 Co at 1.94 Å and 2 Ba at 2.57 and 2.77 Å"}, "shortest_distances_of_other_pairs_Å": {"Co–Co": 2.98, "Mg–Co": 3.5, "Ba–Co": 3.8, "Ba–Mg": 3.85}, "lowest_mixture_of_other_formulas": [{"formula": "Ba2Co3F10", "space_group": "C2/m", "share_of_atoms": 0.625, "formation_energy_eV_per_atom": -3.114, "structure_is_from": "Alexandria"}, {"formula": "MgF2", "space_group": "P4_2/mnm", "share_of_atoms": 0.25, "formation_energy_eV_per_atom": -3.849, "structure_is_from": "the Materials Project"}, {"formula": "CoF2", "space_group": "P4_2/mnm", "share_of_atoms": 0.125, "formation_energy_eV_per_atom": -2.363, "structure_is_from": "the Materials Project"}], "energy_above_that_mixture_meV_per_atom": 106}, "notes_on_the_results": {"notes": ["Through its 8 F, Ba shares edges with 2 Ba, 2 Mg and 2 Co, and corners with 4 Co. Through its 6 F, Mg shares edges with 2 Ba, and corners with 8 Co. Through its 5 F, Co shares edges with 1 Ba and 1 Co, and corners with 2 Ba and 4 Mg.", "Occupations of the d shells' natural orbitals, out of 1 for each spin, with U = 2.3 eV on Co: Co, majority 1.00 × 4, 0.99 and minority 1.00, 0.99, 0.11, 0.06, 0.04.", "The electrons with a U may settle in several states, and this is the lowest that a search found in this cell."]}, "run_times": {"relaxation_and_ground_state": ["The learned potential PET-OMat, first guess at the structure, which DFT may not use (12 atoms): 9 s on 4 vCPUs (AMD EPYC).", "r²SCAN+U single point, 12 runs: from 7 s (12 atoms, 36 k-points, light settings) to 25 s (12 atoms, 60 k-points, spin-polarised) on 4 vCPUs (AMD EPYC), summing to 3.7 min.", "r²SCAN+U single point, 17 runs (spin-polarised): from 6 s (24 atoms, 24 k-points, light settings) to 44 s (24 atoms, 128 k-points) on 16 vCPUs, summing to 3.8 min.", "r²SCAN+U search for the lowest filling of the orbitals, 2 runs (spin-polarised, light settings): 53 s (12 atoms, 18 k-points) and 55 s (24 atoms, 12 k-points) on 4 vCPUs (AMD EPYC).", "r²SCAN+U relaxation (12 atoms, 60 k-points, spin-polarised, 6 steps): 19 s on 16 vCPUs (AMD EPYC).", "r²SCAN+U single point with band energies, 2 runs (24 atoms, 128 k-points, spin-polarised): 44 s (bands at 15 k-points) and 67 s (bands at 136 k-points) on 16 vCPUs (AMD EPYC).", "Together these used 2.0 vCPU-hours."]}}